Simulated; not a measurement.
{"step": "Ge–Cl + H₂O → Ge–OH + HCl", "site": "a dangling bond on Ge, backed by three Ge", "place": "0.9 Å into the Ge from interface 1, Ge(001) under GeO₂", "stack": "GeO₂ on Ge(001)", "series": ["water at one passivated site (at H98, a dangling bond on Ge, backed by three Ge) in a stack of GeO₂ on Ge(001), by the passivant", "the step X–Cl + H₂O → X–OH + HCl (X is the site's own atom), at the dangling bonds in a stack of GeO₂ on Ge(001)"], "model": "The clean cell has 193 atoms and is 11.4 × 11.4 Å in the plane. It repeats 18 Å of Ge and 11 Å of amorphous GeO₂, with no vacuum. In the plane the Ge has r²SCAN's lattice constant (a = 5.677 Å). The film is one small, fully bonded network of about 3.6 g/cm³, which stands in for the glass. The channel's atoms with one, two and three bonds to O number 4, 4 and 0 at interface 1, and 1, 4 and 3 at interface 2. The cell is one of 48 networks that were annealed by switching bonds under a model of springs, with six H atoms on chosen sorts of site. The learned potential PET-MAD relaxed the lowest, and r²SCAN chose among eight for a low energy, a clean gap, a small field in the channel and a usual density. The cell was aged until 47 anneals and pushes with PET-MAD proposed nothing that r²SCAN put 0.01 eV lower. r²SCAN then relaxed its atoms and its period. A real interface has many local structures, and this is only one.", "method": "Plane-wave PAW DFT in our DFT code, with waves that fade out about a cutoff of 510 eV and end at 561, the one k-point (¼, ¼, ¼) and 0.01 eV of Gaussian smearing. A model of springs sketched routes for this step, with its possible partners and the sides from which they meet. PET-MAD and another learned potential followed those, and proposed 3 routes. The meta-GGA r²SCAN took a single point at each one's top, and relaxed the ends of each, with all atoms free in a fixed lattice. It ran a climbing-image nudged elastic band of five inner images on 1 of them. The screened hybrid HSE06 then relaxed that route's ends and band again. The values in the double range-separated hybrid HISS are single points on HSE06's structures. The values in r²SCAN+rVV10 and the GGA RPBE are single points on r²SCAN's structures. The periodic images of each stage's fitted dipole are removed by this study's own model of layered dielectrics. Every functional's start, top and end were solved with a search for lower electronic states. This is one step at one site of one model, and another mechanism can be lower. The energies have no vibrations, tunnelling or temperature.", "known_errors": "Against 10 measured activation energies of H₂'s reaction with dangling bonds and of the H's loss, with zero-point terms, HSE06 was 0.35 eV off on average (16% of their size). That missed our marks, but beat predicting no change between like cases. The others' mean misses were: HISS 0.36 eV (17%), r²SCAN 0.39 eV (18%). At the Si and Ge of a channel, its barriers counted from H₂ in the gas were on average 0.33 eV too low (21%), and its energies to free an H atom 0.48 eV too high (18%). Some of the measured barriers count from H₂ dissolved in the oxide, which could move that first error by 0.1 eV (6%) either way. Those are all in Si, SiGe, SiC or SiO₂, and no other material's, passivant's or step's energy was checked. In 162 cases drawn at random, a wider search from another seed found a top over 0.1 eV lower in r²SCAN for 11, by up to 1.05 eV (65% of its barrier). In 124 cases, VASP's r²SCAN barrier on the same structures differed by 0.01 eV on average (0.9%). A site alone was relaxed once from the clean stack's structure, with no search for lower forms. ", "notes": ["In r²SCAN another route's end, with the products placed otherwise, lies 0.13 eV under this one's, so the barrier from there is that much higher."], "conventions": "The reaction energy is the end's less the start's. Each is this route's own local minimum, with the reactants or the products side by side, and their lowest form can lie well under it. Atoms keep their numbers in the clean stack, but for added ones and the site's own H, which follow those, and z runs across the layers. Each near atom is given in one periodic image, so a bond may cross the cell's edge. An IAO charge is an atom's charge in our DFT code's intrinsic atomic orbitals.", "bonds_in_HSE06": {"broken": ["Ge93–Cl194", "O195–H197"], "formed": ["Ge93–O195", "Cl194–H197"]}, "barrier_eV": {"HSE06": 0.93, "HISS": 1.01, "r²SCAN": 0.95, "r²SCAN+rVV10": 0.97, "RPBE": 0.83}, "reverse_barrier_eV": {"HSE06": 0.23, "HISS": 0.27, "r²SCAN": 0.21, "r²SCAN+rVV10": 0.2, "RPBE": 0.26}, "reaction_energy_eV": {"HSE06": 0.71, "HISS": 0.74, "r²SCAN": 0.75, "r²SCAN+rVV10": 0.77, "RPBE": 0.57}, "eV over the neutral passivated site alone and H₂O in the gas": {"start": {"HSE06": 0.08, "HISS": 0.01, "r²SCAN": -0.25, "r²SCAN+rVV10": -0.49, "RPBE": 0.57}, "top": {"HSE06": 1.01, "HISS": 1.02, "r²SCAN": 0.7, "r²SCAN+rVV10": 0.48, "RPBE": 1.41}, "end": {"HSE06": 0.79, "HISS": 0.75, "r²SCAN": 0.49, "r²SCAN+rVV10": 0.28, "RPBE": 1.15}}, "agreement_of_the_functionals": {"spread_of_the_barrier": "0.18 eV, or 19% of HSE06's barrier", "all_give_the_reaction_energy_one_sign": true}, "paths": {"HSE06": {"distance_along_it_angstrom": [0.0, 1.92, 3.85, 4.84, 6.52, 8.15, 9.62], "uncorrected_energy_eV": [0.0, 0.31, 0.75, 0.7, 0.93, 0.77, 0.7], "lengths_angstrom": {"Ge93–Cl194": [2.19, 2.22, 2.9, 3.23, 3.17, 3.27, 3.49], "Ge93–O195": [3.71, 2.67, 1.97, 1.94, 1.89, 1.81, 1.79], "Cl194–H197": [2.14, 2.4, 2.71, 2.79, 1.54, 1.32, 1.3], "O195–H197": [0.97, 0.97, 1.02, 1.04, 1.17, 2.4, 3.02]}}, "r²SCAN": {"distance_along_it_angstrom": [0.0, 1.71, 3.33, 4.77, 6.22, 7.89, 9.38], "uncorrected_energy_eV": [0.0, 0.27, 0.69, 0.76, 0.95, 0.81, 0.74], "lengths_angstrom": {"Ge93–Cl194": [2.2, 2.21, 2.46, 3.16, 3.16, 3.3, 3.48], "Ge93–O195": [3.72, 2.88, 2.02, 1.96, 1.91, 1.82, 1.79], "Cl194–H197": [2.16, 2.38, 2.5, 2.66, 1.58, 1.33, 1.3], "O195–H197": [0.97, 0.97, 1.01, 1.03, 1.15, 2.34, 3.03]}}}, "hydrogen's_vibrations_in_r²SCAN": {"moving_atoms_with_all_others_held": ["H197"], "harmonic_modes_per_cm": {"start": [614, 1130, 3482], "top": [786, 1047, 1402], "end": [406, 657, 2604]}, "note": "The top's unstable mode needs atoms that are held here, so it isn't among these, and the top's zero-point term keeps a mode too many.", "zero_point_energy_to_add_eV": {"barrier": {"H": -0.123, "D": -0.087}, "reverse_barrier": {"H": -0.027, "D": -0.019}, "reaction_energy": {"H": -0.097, "D": -0.068}}}, "rates": {"about": "Estimates as (kT/h) exp(−barrier/kT), with any zero-point term above, and with no entropy or tunnelling. They are for atoms that already lie as at that end, so the supply of a reactant isn't in them. A barrier under 0.15 eV has none, nor has a path with no top between its ends, or an end that is held or that lies over a dip. The isotope ratio is from the harmonic partition functions of the modes above. An error of 0.1 eV is a factor of 18 at 125 °C, and of 6 at 400 °C.", "forward at 125 °C": {"log10_per_second": {"HSE06": 2.7, "HISS": 1.7, "r²SCAN": 2.5, "r²SCAN+rVV10": 2.2, "RPBE": 4.0}, "spread_in_decades": 2.3, "rate_over_that_with_D_for_every_moving_H": 2.9}, "forward at 400 °C": {"log10_per_second": {"HSE06": 7.1, "HISS": 6.5, "r²SCAN": 7.0, "r²SCAN+rVV10": 6.8, "RPBE": 7.9}, "spread_in_decades": 1.4, "rate_over_that_with_D_for_every_moving_H": 1.8}, "reverse at 125 °C": {"log10_per_second": {"HSE06": 10.3, "HISS": 9.8, "r²SCAN": 10.6, "r²SCAN+rVV10": 10.7, "RPBE": 10.0}, "spread_in_decades": 0.9, "rate_over_that_with_D_for_every_moving_H": 1.4}, "reverse at 400 °C": {"log10_per_second": {"HSE06": 11.6, "HISS": 11.3, "r²SCAN": 11.8, "r²SCAN+rVV10": 11.9, "RPBE": 11.4}, "spread_in_decades": 0.6, "rate_over_that_with_D_for_every_moving_H": 1.2}}, "electrons_in_HSE06": {"gap of Ge, eV": 0.67, "start": {"iao_charges": {"Cl194": -0.23, "O195": -0.77, "H196": 0.38, "H197": 0.37, "Ge93": 0.2}}, "top": {"iao_charges": {"Cl194": -0.43, "O195": -0.66, "H196": 0.41, "H197": 0.3, "Ge93": 0.37}, "localised orbitals over the valence edge of Ge": [{"eV": -2.45, "spin": "both", "filling": 1.0, "largest_shares": {"Cl194": 0.32}}]}, "end": {"iao_charges": {"Cl194": -0.16, "O195": -0.79, "H196": 0.37, "H197": 0.22, "Ge93": 0.44}}}, "ends_in_HSE06": {"start": [{"atom": "Cl194", "bonds_angstrom": {"Ge93": 2.189}}, {"atom": "O195", "bonds_angstrom": {"H197": 0.968, "H196": 0.972}, "bond_angles_degrees": [106.7]}, {"atom": "H196", "bonds_angstrom": {"O195": 0.972}}, {"atom": "H197", "bonds_angstrom": {"O195": 0.968}}, {"atom": "Ge93", "bonds_angstrom": {"Cl194": 2.189, "Ge87": 2.396, "Ge97": 2.441, "Ge82": 2.497}, "bond_angles_degrees": [90.8, 99.3, 110.4, 111.5, 121.8, 122.1]}], "end": [{"atom": "Cl194", "bonds_angstrom": {"H197": 1.295}}, {"atom": "O195", "bonds_angstrom": {"H196": 0.966, "Ge93": 1.786}, "bond_angles_degrees": [115.4]}, {"atom": "H196", "bonds_angstrom": {"O195": 0.966}}, {"atom": "H197", "bonds_angstrom": {"Cl194": 1.295}}, {"atom": "Ge93", "bonds_angstrom": {"O195": 1.786, "Ge87": 2.411, "Ge82": 2.424, "Ge97": 2.468}, "bond_angles_degrees": [88.0, 110.2, 111.4, 113.0, 113.9, 118.6]}]}, "near_atoms_in_HSE06_angstrom": {"start": {"H197": [-0.95, 0.89, 0.59], "O195": [-1.62, 1.54, 0.86], "Cl194": [0.32, -0.71, -0.07], "H196": [-1.65, 2.21, 0.15], "O182": [1.23, 1.86, -0.07], "Ge93": [-1.17, -1.21, -1.6], "Ge127": [1.25, 2.6, 1.5], "Ge97": [-2.5, -2.44, 0.04], "O134": [-3.12, -1.01, 0.86], "Ge94": [1.87, 2.31, -1.63], "O164": [-0.05, 3.77, 1.45], "O133": [0.95, 1.39, 2.71], "O139": [-1.39, -0.11, 3.07], "Ge87": [0.26, -2.32, -3.17], "O192": [3.8, -0.55, -0.05], "Ge118": [-3.01, -0.44, 2.5], "O183": [-1.57, -3.27, 1.28], "Ge112": [-0.49, 1.25, 3.68], "O150": [1.42, -3.62, -0.31], "Ge82": [-2.52, 0.55, -2.74], "Ge96": [2.13, -3.17, -1.87], "O146": [2.64, -2.27, 1.97], "O170": [-2.41, 3.4, -0.98], "Ge89": [3.79, -1.29, -1.67], "Ge85": [0.21, 3.56, -2.89], "Ge131": [4.05, -1.36, 1.47], "Ge119": [-1.54, 3.83, 2.4], "Ge122": [2.14, -3.8, 1.26], "Ge90": [-3.75, 2.31, -1.52], "O158": [-4.59, 1.89, -0.03], "Ge77": [-1.19, 2.04, -4.25], "O135": [-4.04, 0.94, 2.65], "O144": [-3.14, 3.6, 1.78], "Ge95": [-1.44, 4.8, -1.53], "Ge115": [-4.32, 2.33, 1.65]}, "top, those over 0.1 Å from the start": {"H197": [0.0, 0.0, 0.0], "O195": [-0.51, 0.56, -0.89], "Cl194": [0.39, -1.19, 0.9], "H196": [-1.1, 1.27, -0.58], "O182": [1.67, 1.6, 0.08], "Ge93": [-1.34, -0.91, -1.73], "Ge127": [1.26, 2.42, 1.55], "Ge97": [-2.33, -2.29, 0.05], "O134": [-3.0, -0.93, 0.93], "Ge94": [1.94, 2.25, -1.54], "O164": [-0.33, 3.12, 1.2], "O133": [1.03, 1.36, 2.91], "O139": [-1.47, 0.13, 3.08], "Ge87": [0.25, -2.16, -3.05], "O183": [-1.65, -3.46, 1.18], "Ge112": [-0.46, 1.33, 3.82], "O150": [1.58, -3.75, -0.3], "Ge82": [-2.77, 0.6, -2.99], "O146": [2.82, -2.43, 2.1], "Ge85": [0.22, 3.45, -2.84], "Ge119": [-1.56, 3.71, 2.33], "Ge122": [2.26, -3.89, 1.29], "O158": [-4.49, 1.72, -0.07], "O135": [-4.18, 0.9, 2.65], "O144": [-3.19, 3.44, 1.81], "Ge115": [-4.44, 2.25, 1.59]}, "end, those over 0.1 Å from the start": {"H197": [1.67, -0.77, 0.67], "O195": [-0.31, 0.57, -1.18], "Cl194": [0.58, -1.02, 1.32], "H196": [0.12, 0.51, -0.31], "O182": [1.6, 1.63, 0.16], "Ge93": [-1.18, -0.9, -1.7], "Ge127": [1.22, 2.55, 1.58], "Ge97": [-2.33, -2.27, 0.0], "O134": [-2.98, -0.91, 0.92], "Ge94": [1.88, 2.21, -1.51], "O164": [-0.31, 3.33, 1.22], "O133": [0.97, 1.54, 2.98], "O139": [-1.47, 0.2, 3.07], "O192": [3.57, -0.81, 0.05], "Ge118": [-3.04, -0.36, 2.56], "O183": [-1.47, -3.29, 1.17], "Ge112": [-0.54, 1.45, 3.84], "O150": [1.55, -3.49, -0.23], "Ge82": [-2.68, 0.53, -2.94], "O146": [2.93, -2.6, 2.22], "O170": [-2.58, 3.51, -0.98], "Ge85": [0.19, 3.41, -2.82], "Ge131": [4.15, -1.53, 1.53], "Ge119": [-1.61, 3.82, 2.31], "Ge122": [2.29, -3.94, 1.28], "O158": [-4.48, 1.7, -0.09], "O135": [-4.17, 0.95, 2.64], "O144": [-3.23, 3.52, 1.79], "Ge115": [-4.44, 2.29, 1.55]}}, "run_times": ["r²SCAN relaxation in our DFT code (193 atoms): 119 s on 16 vCPUs (AMD EPYC).", "r²SCAN single point with a search for lower states in our DFT code, 5 runs (193 to 196 atoms): 159 to 237 s each on 16 vCPUs (AMD EPYC).", "sketches of the reaction's routes from a model of springs: 6 s on 2 vCPUs (AMD EPYC).", "searches for saddles and their ends with a learned potential, and not DFT (196 atoms): 61 s on one shared H100.", "r²SCAN single point in our DFT code, 3 runs (196 atoms): 55 to 73 s each on 16 vCPUs (AMD EPYC, Intel Xeon).", "r²SCAN relaxation of a reaction's end in our DFT code, 7 runs (193 to 196 atoms): 144 to 867 s each on 16 vCPUs (AMD EPYC, Intel Xeon).", "search of the reaction's routes with the learned potential PET-MAD (196 atoms): 686 s on 16 vCPUs (AMD EPYC).", "r²SCAN elastic band in our DFT code (196 atoms): 1,663 s on 32 vCPUs (Intel Xeon).", "HSE06 relaxation in our DFT code (193 atoms): 317 s on 32 vCPUs (AMD EPYC).", "HSE06 single point with a search for lower states in our DFT code (193 atoms): 48 s on one H200.", "HSE06 relaxation of a reaction's end in our DFT code, 2 runs (196 atoms): 195 to 296 s each on 32 vCPUs (AMD EPYC, Intel Xeon).", "HSE06 elastic band in our DFT code (196 atoms): 5,549 s on 32 vCPUs (Intel Xeon).", "HSE06 single point with a search for lower states in our DFT code, 4 runs (193 to 196 atoms): 43 to 45 s each on one H100.", "HSE06 relaxation of a reaction's end in our DFT code (193 atoms): 24 s on one H100.", "HISS single point with a search for lower states in our DFT code, 4 runs (193 to 196 atoms): 58 to 59 s each on one H100.", "HISS single point with a search for lower states in our DFT code (193 atoms): 60 s on one H200.", "RPBE single point with a search for lower states in our DFT code, 5 runs (193 to 196 atoms): 150 to 346 s each on 16 vCPUs (AMD EPYC, Intel Xeon).", "r²SCAN+rVV10 single point with a search for lower states in our DFT code, 5 runs (193 to 196 atoms): 139 to 335 s each on 16 vCPUs (AMD EPYC, Intel Xeon).", "r²SCAN displacements of hydrogen in our DFT code, 3 runs (196 atoms): 354 to 474 s each on 16 vCPUs (AMD EPYC, Intel Xeon)."]}